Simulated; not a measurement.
{"formula": "WB4", "space_group": "P6_3/mmc", "property": "relaxed structure and ground state", "method": {"name": "PBE+D3", "program": "dft", "in_general": "The crystal is relaxed with density functional theory in a plane-wave PAW code, using PBE+D3, with spin. That is PBE, a GGA functional, with the D3(BJ) correction for dispersion forces. DFT starts from a learned potential's guess (PET-MAD or PET-OMat) where that lies near the starting structure, and from the starting structure too where the guess goes far. A few collinear magnetic orders are tried wherever a moment survives, and the relaxation keeps the starting symmetry unless such an order lowers it. All this is at 0 K, for perfectly ordered crystals, without zero-point energy, spin–orbit coupling or a Hubbard U.", "caveats": ["Two compounds called WB₄ have this group. This is the stoichiometric one, made under high pressure, and a model of the usual one, which is about WB₄.₂, is calculated apart."]}, "values": {"volume_Å3_per_atom": 8.13, "density_g_per_cm3": 9.27, "formation_energy_eV_per_atom": -0.272, "band_gap_eV": 0.0, "magnetic_order": "none"}, "structure": {"cell": {"a": 2.929, "c": 10.946}, "sites": [["W", "2c", "1/3", "2/3", 0.25], ["B", "4f", "1/3", "2/3", 0.0455], ["B", "4f", "1/3", "2/3", 0.6109]], "relaxed_in": "PBE+D3", "starting_structure": "a calculated one from the Open Quantum Materials Database", "before_relaxation": {"space_group": "P6_3/mmc", "cell": {"a": 2.951, "c": 10.999}, "sites": [["W", "2c", "1/3", "2/3", 0.25], ["B", "4f", "1/3", "2/3", 0.0454], ["B", "4f", "1/3", "2/3", 0.6109]]}}, "notes_on_the_results": {"notes": ["Relaxed WB₄: space group P6_3/mmc, 10 atoms in the primitive cell, 8.13 Å³ per atom, 9.27 g/cm³", "Neighbours: W has 8 B (2 at 2.24 and 6 at 2.28 Å) and 6 W at 2.93 Å. B1 has 7 B (1 at 1.71, 3 at 1.84 and 3 at 1.96 Å) and 1 W at 2.24 Å. B2 has 4 B (1 at 1.71 and 3 at 1.84 Å) and 3 W at 2.28 Å.", "Formation energy: −0.272 eV per atom, from bcc W (space group Im-3m) and α-rhombohedral B (space group R-3m).", "Magnetism: no moments survive from a start with parallel spins.", "Band gap (PBE+D3): none, so it is a metal. Its electrons could fill whole bands, but these overlap the next by at least 0.89 eV. The density of states at the Fermi level, averaged over about 0.1 eV, is 0.10 per eV per atom."]}, "run_times": {"this_calculation": ["The learned potential PET-MAD, first guess at the structure, which DFT may not use (10 atoms): 15 s on 4 vCPUs (AMD EPYC).", "PBE+D3 single point, 4 runs (10 atoms): from 4 s (192 k-points, spin-polarised) to 7 s (576 k-points, spin-polarised, light settings) on 4 vCPUs, summing to 22 s.", "PBE+D3 relaxation (10 atoms, 676 k-points, 7 steps): 8 s on 4 vCPUs (AMD EPYC).", "PBE+D3 single point with band energies (10 atoms, 676 k-points, bands at 216 k-points): 8 s on 4 vCPUs (AMD EPYC).", "s-dftd3, D3 dispersion energies at several volumes (10 atoms): 1 s on 4 vCPUs (Intel Xeon).", "Together these used 3.6 vCPU-minutes."]}}